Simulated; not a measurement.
{"formula": "AlRhNpO6", "space_group": "P4_2nm", "property": "refractive index and optical absorption", "method": {"name": "r²SCAN by independent particles, moved to HSE06's gap, without excitons, local fields, phonons or spin–orbit coupling", "program": "dft", "known_error": "We have no test on magnets, and in our tests on 54 other crystals with direct gaps over 1.2 eV, it missed the refractive index measured below the gap by 3% on average."}, "notes": ["Spin–orbit coupling, which is left out, splits a partly filled f shell, and may change the gap and this spectrum markedly.", "The onsets share the error of HSE06's gap. We have no test on such magnets, and in our tests on four magnetic dioxides of actinides HSE06 missed the measured gap by 0.3 eV on average.", "The remaining notes are on the crystal's structure and ground state.", "A partly filled 5f shell has several states in r²SCAN, and a calculation can end in one that is up to 0.1 eV per atom above the lowest, with another gap and another ranking of the magnetic orders.", "The ground state's moments on neptunium are the spins alone, without the orbital moments that spin–orbit coupling brings. The real moments on neptunium, and their order, may be quite different, or they may vanish.", "r²SCAN puts the filled 5f levels of neptunium too high and the empty ones too low, so the real gap may be much wider than r²SCAN's, as it was by 1.5 to 2 eV in our tests of three dioxides.", "r²SCAN can choose the wrong magnetic order, or give one to a crystal that really has none."], "caution": "Some of these results are doubtful; see the notes after them.", "values": {"refractive_index_at_long_wavelengths": 2.5, "electronic_permittivity": 6.27, "refractive_index_at_589_nm": 2.71, "refractive_index_at_589_nm_by_polarisation": {"across c": 2.64, "along c": 2.84}, "birefringence_at_long_wavelengths": 0.194, "birefringence_at_589_nm": 0.204, "abbe_number": null, "onset_of_direct_absorption_at_1_per_μm_eV": 2.48, "onset_above_band_gap_eV": 0.16, "onset_of_direct_absorption_at_10_per_μm_eV": 3.02, "direct_absorption_at_589_nm_per_μm": 0, "efficiency_of_an_ideal_solar_cell_0.5_μm_thick_by_direct_absorption_percent": 12.1}, "structure": {"cell": {"a": 4.67, "c": 9.161}, "sites": [["Al", "2a", 0, 0, 0], ["Rh", "2a", 0, 0, 0.3338], ["Np", "2a", 0, 0, 0.6642], ["O", "4c", 0.184, 0.184, 0.1582], ["O", "4c", 0.1931, 0.1931, 0.8425], ["O", "4c", 0.2085, 0.2085, 0.4968]], "relaxed_in": "r²SCAN", "starting_structure": "a calculated one from the Alexandria database"}, "ground_state": {"method": "r²SCAN", "program": "dft", "energy_above_hull_meV_per_atom": 34, "magnetic_order": "antiferromagnetic"}, "notes_on_the_results": {"notes": ["Every transition is moved up by 1.37 eV, which makes the least direct gap 2.31 eV, as in HSE06. That is also its band gap.", "The transition across r²SCAN's least direct gap is forbidden or nearly so: its Kane energy 2|p|²/m is under 0.01 eV. The first transition at that point whose mean Kane energy is 1 eV or more lies 2.97 eV higher.", "Some polarisation reaches 1 per μm at 2.41 eV, and at 2.71 eV all of them do, a spread of 0.30 eV. By axis, it is first reached at 2.42 eV across c and 2.71 eV along c.", "Up to 9 eV, the mean ε₂, smoothed by 0.1 eV, has peaks of 5.4 at 3.4 eV, 4.5 at 4.4 eV and 7.3 at 6.6 eV.", "The mean index rises by 0.2377 from 656 to 486 nm, for an Abbe number of 7.2, which doesn't count, since the crystal absorbs at or near those wavelengths.", "Sunlight (AM1.5G) offers 8.7 mA/cm² above the band gap of 2.31 eV, of which a film 500 nm thick on a mirror, with no reflection at its front, absorbs 6.5. With only the radiative loss of a perfect absorber with that gap, a film's efficiency would be 12.1%. That is as uncertain as the absorption near the edge.", "The shift exceeds the gap that it corrects, so the strength of the absorption near the edge is uncertain. Where that absorption is strong, the index is uncertain too, even at long wavelengths. In a magnet one shift for all transitions is crude, and those within an ion's own shell, which colour many such crystals, are missing. With Np, spin–orbit coupling could lower the edge by anything from almost nothing to about 1.2 eV, and no value from this spectrum is corrected for that. If p, d or f levels of Np form a band edge, spin–orbit coupling mixes them, which can brighten a weak or forbidden transition, though not one that parity forbids, and can shrink the spread between polarisations. r²SCAN misplaces the f levels of Np, so the transitions from or to them are unreliable.", "The order of its spins splits polarisations that the given structure makes alike, so the spread of the onsets is unsure, and the birefringence may owe something to that order."]}, "run_times": {"this_property": ["HSE06 single point with band energies, 2 runs (36 atoms, 45 k-points, bands at 7 k-points, spin-polarised): 16 to 19 min each on 32 vCPUs (Intel Xeon).", "PBEsol+U single point, 2 runs (36 atoms, 12 k-points, spin-polarised): 73 s to 2.4 min each on 4 vCPUs (Intel Xeon).", "PBEsol+U single point (36 atoms, 12 k-points, spin-polarised): 82 s on 16 vCPUs (Intel Xeon).", "PBEsol+U search for the lowest filling of the orbitals (36 atoms, 12 k-points, spin-polarised, light settings): 10 min on 4 vCPUs (Intel Xeon).", "r²SCAN single point with independent-particle optics, 2 runs (36 atoms, 96 k-points, spin-polarised): 3.7 min (1 k-point for the optics, 113 empty bands) and 59 min (161 empty bands, k·p interpolation between the k-points) on 16 vCPUs (Intel Xeon).", "Together these used 37 vCPU-hours."]}}